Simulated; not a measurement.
{"formula": "RbTl(HF2)2", "space_group": "I422", "property": "Bader charges", "method": {"name": "r²SCAN, with Bader's analysis of the density", "program": "our DFT code", "known_error": "In our tests on over 100 crystals, our DFT code's and VASP's mean charges of an element differed by 0.01 e in the median, and by about 0.3 e at most, in perchlorates, where our DFT code's match a calculation with all the electrons."}, "notes": ["A Bader charge is not an oxidation state: in a salt it's usually smaller, and in an alloy it also counts how the atoms share the space.", "Our own script averages the atoms' charges, and gives any maximum of the density on a bond between two like atoms of a non-metal or metalloid to those atoms.", "The values leave out spin–orbit coupling.", "The remaining notes are on the crystal's structure and ground state.", "Without spin–orbit coupling, the gap in r²SCAN of a halide of Tl or Pb is typically about 10% too narrow.", "With spin–orbit coupling a gap in r²SCAN is usually too narrow, so it needn't be nearer the real one than the gap without."], "structure": {"cell": {"a": 5.808, "c": 7.261}, "sites": [["Rb", "2a", 0, 0, 0], ["Tl", "2b", 0, 0, 0.5], ["H", "4d", 0, 0.5, 0.25], ["F", "8j", 0.1387, 0.6387, 0.25]], "relaxed_in": "r²SCAN", "starting_structure": "a calculated one from the Open Quantum Materials Database"}, "values": {"mean_charges_e": {"Rb": 0.91, "Tl": 0.89, "H": 0.73, "F": -0.81}, "mean_basin_volumes_Å3": {"Rb": 24.8, "Tl": 28.9, "H": 0.9, "F": 16.7}}, "ground_state": {"method": "r²SCAN", "program": "our DFT code", "energy_above_hull_meV_per_atom": 1, "magnetic_order": "none"}, "run_times": {"this_property": ["Our DFT code, r²SCAN single point with Bader charges (8 atoms, 7×7×7 k-mesh): 10 s on 4 vCPUs (Intel Xeon)."]}}